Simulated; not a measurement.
{"formula": "Rh2CuAl", "space_group": "Fm-3m", "property": "plasma frequency and Fermi velocity", "method": {"name": "r²SCAN", "program": "The DFT code and BoltzTraP2 26.3.1", "known_error": "In our tests on 28 metals, its plasma frequencies missed the measured ones by 13% in the median and were mostly too high, most of all in the magnets Fe and FeSn, at 1.7 and 2.6 times the measured."}, "notes": ["BoltzTraP2 interpolated the bands from 328 irreducible k-points. The sums over the Fermi surface are at 300 K, without spin–orbit coupling. The plasma frequency is Drude's, unscreened. All electrons are taken to have one mean free path λ, which isn't calculated. Correlations that make electrons heavier are left out."], "values": {"plasma_frequency_eV": 5.97, "rms_fermi_velocity_1e5_m_per_s": 4.73, "resistivity_times_mean_free_path_1e-16_ohm_m2": 7.2}, "structure": {"cell": {"a": 5.919}, "sites": [["Rh", "8c", 0.25, 0.25, 0.25], ["Cu", "4a", 0, 0, 0], ["Al", "4b", 0.5, 0.5, 0.5]], "relaxed_in": "r²SCAN", "starting_structure": "a calculated one from the Alexandria database"}, "ground_state": {"method": "r²SCAN", "program": "dft", "energy_above_hull_meV_per_atom": 41, "magnetic_order": "none"}, "notes_on_the_results": {"notes": ["On their own k-mesh, these sums have 0.79 states per eV and atom at the Fermi level."]}, "run_times": {"this_property": ["r²SCAN single point with band energies, 5 runs (4 atoms, 1,024 k-points): from 7 s (bands at 56 k-points) to 13 s (bands at 320 k-points) on 4 vCPUs (AMD EPYC), summing to 52 s.", "BoltzTraP2, band interpolation and Boltzmann transport, 3 runs (4 atoms, 6 bands): from 15 s (56 irreducible k-points) to 19 s (328 irreducible k-points) on 4 vCPUs (AMD EPYC), summing to 51 s.", "Together these used 6.9 vCPU-minutes."]}}